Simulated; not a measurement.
{"formula": "ScNiRhPt", "space_group": "Pmmm", "property": "relaxed structure and formation energy", "method": {"name": "r²SCAN", "program": "dft", "known_error": "On magnetic metals in our tests, it missed measured formation enthalpies by 0.08 eV per atom and volumes by 2% on average. Its competing phases and elements may have used any of our builds. Put on one zero, their energies agreed within 0.13 meV per atom in nine of ten, but about one magnetic run in fifty ended in another state."}, "notes": ["A learned potential took the relaxation's first steps, and DFT finished it. No distortion of lower symmetry was looked for, except any that an order of spins or orbitals brings, so the crystal may be unstable against one.", "The values with spin–orbit coupling rest on a further run, with no atom moved and the spins started along c. All the others leave it out.", "The hull is built from a list of measured and predicted phases of these elements, in the same method. Most of those were relaxed by a learned potential and then loosely by DFT, which in a few left the potential's cell as it was.", "In our tests the cohesive energies of 22 transition metals missed by 0.4 eV per atom on average, and a compound carries its elements' errors in proportion.", "The states at the Fermi level are averaged over about 0.1 eV.", "The formation energy is relative to hcp Sc (ferromagnetic in r²SCAN, unlike the real metal; the moments lower that metal by about 40 meV per Sc atom), ferromagnetic fcc Ni, fcc Rh and fcc Pt.", "Our list of phases has no other structure of this formula, so none was compared.", "r²SCAN can give a metal moments that are too large, or that the real one lacks, and can choose the wrong order."], "values": {"formation_energy_eV_per_atom": -0.764, "energy_above_hull_meV_per_atom": 4, "cohesive_energy_eV_per_atom": 5.71, "band_gap_eV": 0.0, "states_at_fermi_level_per_eV_per_atom": 0.64, "unenhanced_sommerfeld_coefficient_mJ_per_K2_per_mol_of_atoms": 1.52, "density_g_per_cm3": 11.53, "volume_Å3_per_atom": 14.46, "magnetic_order": "ferromagnetic", "kind_of_order_is_decided_in_this_method": true, "net_moment_μB_per_formula_unit": 1.06, "formation_energy_with_spin_orbit_eV_per_atom": -0.754, "band_gap_with_spin_orbit_eV": 0.0, "states_at_fermi_level_with_spin_orbit_per_eV_per_atom": 0.66, "dimensions_of_bonding": 3, "is_polar": false, "nearest_neighbours_Å": {"Ni–Pt": 2.69, "Sc–Rh": 2.69}, "neighbours": {"Sc": "4 Rh at 2.69 Å, 4 Pt at 2.73 Å and 4 Ni at 2.78 Å [cuboctahedron]", "Ni": "4 Pt at 2.69 Å, 4 Rh at 2.73 Å and 4 Sc at 2.78 Å [cuboctahedron]", "Rh": "4 Sc at 2.69 Å, 4 Ni at 2.73 Å and 4 Pt at 2.78 Å [cuboctahedron]", "Pt": "4 Ni at 2.69 Å, 4 Sc at 2.73 Å and 4 Rh at 2.78 Å [cuboctahedron]"}, "shortest_distances_of_other_pairs_Å": {"Sc–Sc": 3.73, "Ni–Ni": 3.73, "Rh–Rh": 3.73, "Pt–Pt": 3.73}, "lowest_mixture_of_other_formulas": [{"formula": "ScRh2Pt", "space_group": "P4/mmm", "share_of_atoms": 0.333, "formation_energy_eV_per_atom": -0.83, "structure_is_from": "Alexandria"}, {"formula": "ScNiPt2", "space_group": "P4/mmm", "share_of_atoms": 0.333, "formation_energy_eV_per_atom": -0.937, "structure_is_from": "OQMD"}, {"formula": "ScRh", "space_group": "Pm-3m", "share_of_atoms": 0.167, "formation_energy_eV_per_atom": -1.075, "structure_is_from": "the Materials Project"}, {"formula": "Ni", "share_of_atoms": 0.167}], "energy_above_that_mixture_meV_per_atom": 4}, "structure": {"cell": {"a": 3.734, "b": 3.877, "c": 3.995}, "sites": [["Sc", "1a", 0, 0, 0], ["Ni", "1g", 0, 0.5, 0.5], ["Rh", "1f", 0.5, 0.5, 0], ["Pt", "1d", 0.5, 0, 0.5]], "relaxed_in": "r²SCAN", "before_relaxation": {"source": "a calculated one from the Alexandria database", "space_group": "Pmmm", "cell": {"a": 3.774, "b": 3.915, "c": 4.013}, "sites": [["Sc", "1a", 0, 0, 0], ["Ni", "1g", 0, 0.5, 0.5], ["Rh", "1f", 0.5, 0.5, 0], ["Pt", "1d", 0.5, 0, 0.5]]}}, "run_times": {"relaxation_and_ground_state": ["The learned potential PET-OMat, first guess at the structure, which DFT may not use (4 atoms): 10 s on 4 vCPUs (AMD EPYC).", "r²SCAN single point, 15 runs: from 6 s (4 atoms, 150 k-points, spin-polarised) to 46 s (8 atoms, 384 k-points, spin-polarised, light settings) on 4 vCPUs (AMD EPYC), summing to 6.0 min.", "r²SCAN single point, 3 runs (8 atoms, spin-polarised): from 12 s (384 k-points, light settings) to 27 s (1,820 k-points) on 16 vCPUs (AMD EPYC), summing to 53 s.", "r²SCAN relaxation, 2 runs (4 atoms, spin-polarised, 5 steps): 8 s (640 k-points) and 26 s (3,640 k-points) on 16 vCPUs (AMD EPYC).", "r²SCAN single point with band energies (4 atoms, 3,640 k-points, bands at 576 k-points, spin-polarised): 19 s on 16 vCPUs (AMD EPYC).", "r²SCAN single point with density of states (4 atoms, 2,662 k-points, spin-polarised): 16 s on 16 vCPUs (AMD EPYC).", "r²SCAN+SOC single point with density of states (4 atoms, 2,662 k-points): 37 s on 16 vCPUs (AMD EPYC).", "Together these used 67 vCPU-minutes."]}}